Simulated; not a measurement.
{"formula": "Cu3VTeS3", "space_group": "R3m", "property": "electronic permittivity and Born charges", "method": {"name": "HSE06 perturbation theory, with the ions held, on the structure from r²SCAN", "program": "dft", "known_error": "In our tests of HSE06 on 19 crystals without moments, the electronic permittivity was typically 2% from the measured one, and at worst 35% too low."}, "notes": ["The structure's stability wasn't tested in HSE06.", "The values leave out spin–orbit coupling.", "The remaining notes are on the crystal's structure and ground state.", "r²SCAN puts Cu's and Ag's filled d levels too high, so such a compound's gap is typically 0.6 to 1.1 eV too narrow, and can close."], "caution": "Some of these results are doubtful; see the notes after them.", "values": {"electronic_permittivity": null, "refractive_index": null, "principal_refractive_indices": null, "birefringence": null, "reflectance_below_the_gap": null, "electronic_polarisability_Å3_per_formula_unit": null, "electronic_permittivity_tensor": null, "born_charges_e": null}, "structure": {"cell": {"a": 7.945, "c": 9.149}, "sites": [["Cu", "9b", 0.1621, 0.8379, 0], ["V", "3a", 0, 0, 0.1691], ["Te", "3a", 0, 0, 0.448], ["S", "9b", 0.1829, 0.8171, 0.7537]], "relaxed_in": "r²SCAN", "starting_structure": "a calculated one, made by putting other elements into a structure from the Materials Project or the Crystallography Open Database and relaxing it with the learned potential PET-OMat"}, "ground_state": {"method": "r²SCAN", "program": "dft", "energy_above_hull_meV_per_atom": 0, "magnetic_order": "none"}, "notes_on_the_results": {"notes": ["The numbers that follow are only as calculated, and are too unsure to count as results. The response to a field didn't converge with the k-points of our usual mesh, and a run on a finer one gave no result.", "Electronic permittivity ε∞, with the ions held: 6.52 in the plane of a and b and 7.04 along c, with a mean of 6.70. Well below the gap and above the vibrations, the mean gives a refractive index of 2.588, and the birefringence is 0.099, with the higher index for a field along c.", "Born charges in e, as means over directions: Cu +0.16 (principal values −0.05, +0.25 and +0.29), V +1.78, Te −0.26 (principal values −1.39, +0.30 and +0.30), S −0.67 (principal values −2.08, −0.03 and +0.10).", "Where the gap without exact exchange is narrow or closed, as it is here, HSE06's electronic permittivity can be far off."]}, "run_times": {"this_property": ["HSE06 single point (8 atoms, 54 k-points): 27 s on 16 vCPUs (AMD EPYC).", "HSE06 DFPT permittivity and Born charges with their ground state (8 atoms, 54 k-points): 7.5 min on 16 vCPUs (Intel Xeon).", "r²SCAN DFPT permittivity and Born charges with their ground state (8 atoms, 54 k-points): 2.9 min on 4 vCPUs (Intel Xeon).", "r²SCAN DFPT permittivity and Born charges with their ground state (8 atoms, 128 k-points, 128-point k-mesh for the field's response in a reduced basis): 2.5 min on 16 vCPUs (AMD EPYC).", "HSE06 DFPT permittivity and Born charges with their ground state, unfinished (8 atoms, 256 k-points): 5.0 h on 16 vCPUs (AMD EPYC).", "Together these used 83 vCPU-hours."]}}